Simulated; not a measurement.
{"formula": "Cs4CoCl6", "space_group": "Cc", "property": "electric field gradients and quadrupole couplings", "method": {"name": "r²SCAN+U+rVV10 (U = 2.3 eV on Co)", "program": "dft", "known_error": "In our tests on 74 crystals, none a known magnet or with a U, 83 quadrupole couplings lay typically 10% from the measured ones, but small ones can be far off, and in four salts with nearly degenerate d orbitals Fe's Mössbauer splittings were mostly 1.6 to 3 times too large."}, "notes": ["The gradients are for atoms at rest. Vzz is the tensor's principal value of largest size. A coupling is the size of eQVzz/h, for the isotope's tabulated quadrupole moment Q (Stone, IAEA, INDC(NDS)-0833, 2021). A site's number counts its element's sites in the structure's order.", "The gradients are those of the magnetic state, whose order, uneven filling of the orbitals or slight distortion can give a site a gradient or an asymmetry that the structure's symmetry forbids. Where it makes a site's atoms differ, the largest is given. An NQR line leaves out the hyperfine field of that order, which would split it.", "The remaining notes are on the crystal's structure and ground state.", "In our tests on five chlorides and bromides, the gap in r²SCAN with a U was up to 1.5 eV too narrow.", "r²SCAN+U+rVV10 can choose the wrong magnetic order, or give one to a crystal that really has none."], "caution": "Some of these results are doubtful; see the notes after them.", "structure": {"cell": {"a": 13.837, "b": 6.943, "c": 17.281, "beta": 103.63}, "sites": [["Cs", "4a", 0, 0.2449, 0], ["Cs", "4a", 0.0022, 0.2341, 0.3221], ["Cs", "4a", 0.1647, 0.2452, 0.7091], ["Cs", "4a", 0.3282, 0.2403, 0.0691], ["Co", "4a", 0.2932, 0.2522, 0.3082], ["Cl", "4a", 0.0453, 0.2589, 0.5196], ["Cl", "4a", 0.1685, 0.2561, 0.1941], ["Cl", "4a", 0.2627, -0.0095, 0.8856], ["Cl", "4a", 0.2917, 0.5206, 0.3808], ["Cl", "4a", 0.365, 0.2659, 0.6329], ["Cl", "4a", 0.4477, 0.2275, 0.2826]], "relaxed_in": "r²SCAN+U+rVV10 (U = 2.3 eV on Co)", "starting_structure": "a calculated one from the Alexandria database"}, "values": {"sites": {"Cs1": {"Vzz_1e21_V_per_m2": 5.36, "asymmetry": 0.46, "isotope": "133Cs", "quadrupole_coupling_size_MHz": 0.445, "highest_NQR_line_MHz": 0.093}, "Cs2": {"Vzz_1e21_V_per_m2": -9.87, "asymmetry": 0.15, "isotope": "133Cs", "quadrupole_coupling_size_MHz": 0.819, "highest_NQR_line_MHz": 0.175}, "Cs3": {"Vzz_1e21_V_per_m2": -5.99, "asymmetry": 0.18, "isotope": "133Cs", "quadrupole_coupling_size_MHz": 0.497, "highest_NQR_line_MHz": 0.106}, "Cs4": {"Vzz_1e21_V_per_m2": 6.73, "asymmetry": 0.81, "isotope": "133Cs", "quadrupole_coupling_size_MHz": 0.558, "highest_NQR_line_MHz": 0.111}, "Co": {"Vzz_1e21_V_per_m2": 1.06, "asymmetry": 0.3, "isotope": "59Co", "quadrupole_coupling_size_MHz": 10.8, "highest_NQR_line_MHz": 2.29}, "Cl1": {"Vzz_1e21_V_per_m2": 1.64, "asymmetry": 0.63, "Vzz_axis": "along b (towards a neighbouring Cs)", "isotope": "35Cl", "quadrupole_coupling_size_MHz": 3.25, "highest_NQR_line_MHz": 1.73}, "Cl2": {"Vzz_1e21_V_per_m2": 8.51, "asymmetry": 0.06, "Vzz_axis": "towards a neighbouring Co", "isotope": "35Cl", "quadrupole_coupling_size_MHz": 16.8, "highest_NQR_line_MHz": 8.41}, "Cl3": {"Vzz_1e21_V_per_m2": 8.81, "asymmetry": 0.34, "Vzz_axis": "towards a neighbouring Co", "isotope": "35Cl", "quadrupole_coupling_size_MHz": 17.4, "highest_NQR_line_MHz": 8.87}, "Cl4": {"Vzz_1e21_V_per_m2": 8.32, "asymmetry": 0.21, "Vzz_axis": "towards a neighbouring Co", "isotope": "35Cl", "quadrupole_coupling_size_MHz": 16.4, "highest_NQR_line_MHz": 8.28}, "Cl5": {"Vzz_1e21_V_per_m2": -1.34, "asymmetry": 0.96, "Vzz_axis": "at 83° to its shortest bond (to Cs)", "isotope": "35Cl", "quadrupole_coupling_size_MHz": 2.65, "highest_NQR_line_MHz": 1.52}, "Cl6": {"Vzz_1e21_V_per_m2": 8.33, "asymmetry": 0.09, "Vzz_axis": "towards a neighbouring Co", "isotope": "35Cl", "quadrupole_coupling_size_MHz": 16.4, "highest_NQR_line_MHz": 8.24}}}, "ground_state": {"method": "r²SCAN+U+rVV10", "program": "dft", "energy_above_hull_meV_per_atom": 66, "magnetic_order": "ferromagnetic", "kind_of_order_is_decided_in_this_method": false}, "notes_on_the_results": {"notes": ["By Löwdin's projections, Cl2's p orbital along the axis of Vzz holds 1.77 electrons, and the two across it 1.86 each on average; Cl3's p orbital along the axis of Vzz holds 1.77 electrons, and the two across it 1.88 each on average; Cl6's p orbital along the axis of Vzz holds 1.77 electrons, and the two across it 1.87 each on average. These counts move charge from anions to cations, so they compare only between sites with like neighbours, and to about 0.03 electron. In our tests an imbalance of under 0.2 electron followed the gradient poorly.", "Where the asymmetry is near 1, Vzz's sign and axis say little.", "The remaining notes are on the crystal's structure and ground state.", "The crystal's relaxation moved far from the starting structure.", "The magnetic order is undecided, since the lowest states are too close to rank with confidence.", "The electrons with a U may settle in several states, and this is the lowest that a search found in this cell."]}, "run_times": {"this_property": ["r²SCAN+U+rVV10 single point with electric field gradients (22 atoms, 72 k-points, spin-polarised): 2.7 min on 16 vCPUs (Intel Xeon).", "r²SCAN+U+rVV10 single point (22 atoms, 72 k-points, spin-polarised): 3.1 min on 16 vCPUs (Intel Xeon).", "Together these used 93 vCPU-minutes."]}}